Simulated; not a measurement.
{"formula": "Cs2Ni3PuF12", "space_group": "C2/m", "property": "relaxed structure and formation energy", "method": {"name": "r²SCAN+U (U = 2.4 eV on Ni and 1 eV on Pu)", "program": "dft", "known_error": "On 18 oxides and halides of Np and Pu in our tests, each left out of the fit of its elements' energies, it missed measured formation enthalpies by 0.04 eV per atom on average, but, partly against estimated enthalpies, it put some halides 0.05 to 0.27 too low."}, "notes": ["A learned potential took the relaxation's first steps, and DFT finished it. No distortion of lower symmetry was looked for, except any that an order of spins or orbitals brings, so the crystal may be unstable against one.", "The values with spin–orbit coupling rest on a further run, with no atom moved and the spins started along c. All the others leave it out.", "The hull is built from a list of measured and predicted phases of these elements, in the same method. Most of those were relaxed by a learned potential and then loosely by DFT, which in a few left the potential's cell as it was.", "The energies of the metals with a U, and of O₂, F₂ and Cl₂, each have a shift that is fitted to measured formation enthalpies.", "In our tests on fluorides of Cr and Co, the method favoured the metal's higher valence by about 0.2 eV per metal atom, which bears on the energy above the hull.", "The density takes Pu's mass number as 244.", "A label such as Ni1 counts that element's sites, in the structure's order.", "The formation energy is relative to bcc Cs, Ni's fitted energy, Pu's fitted energy and F₂'s fitted energy.", "Our list of phases has no other structure of this formula, so none was compared.", "The moments on plutonium are the spins alone, without the orbital moment, which opposes the spin and is usually as large or larger. The real moments on plutonium, and their order, may be quite different, or they may vanish.", "Plutonium has no stable isotope, so this crystal is radioactive.", "The formation energy isn't corrected for spin–orbit coupling.", "In our tests on five chlorides and bromides, the gap in r²SCAN with a U was up to 1.5 eV too narrow. We have tested no fluoride, whose gap may be several eV too narrow.", "r²SCAN+U can choose the wrong magnetic order, or give one to a crystal that really has none.", "With a U, an order of the d orbitals can distort a crystal far more than it really does."], "caution": "Some of these results are doubtful; see the notes after them.", "values": {"formation_energy_eV_per_atom": -2.899, "energy_above_hull_meV_per_atom": 39, "band_gap_eV": 0.92, "gap_is_direct": false, "least_direct_gap_eV": 1.2, "density_g_per_cm3": 5.1, "volume_Å3_per_atom": 16.52, "magnetic_order": "ferrimagnetic", "kind_of_order_is_decided_in_this_method": true, "net_moment_μB_per_formula_unit": 2.0, "band_gap_with_spin_orbit_eV": 1.06, "dimensions_of_bonding": 3, "is_polar": false, "nearest_neighbours_Å": {"Ni–F": 1.96, "Pu–F": 2.18, "Cs–F": 3.18}, "neighbours": {"Cs": "11 F at 3.18 to 3.50 Å [2 more F at 3.75 Å]", "Ni1 and Ni2": "6 F at 1.96 to 2.07 Å [NiF₆ octahedron, angles 85 to 95°]", "Pu": "6 F (4 at 2.18 and 2 at 2.19 Å) [PuF₆ octahedron, angles 76 to 104°]", "F1": "1 Ni at 2.06 Å, 1 Pu at 2.19 Å and 1 Cs at 3.18 Å", "F2 and F3": "2 Ni at 1.96 to 1.97 Å (143 to 144° apart) and 2 Cs at 3.21 to 3.30 Å", "F4": "1 Ni at 2.07 Å, 1 Pu at 2.18 Å and 2 Cs at 3.29 and 3.50 Å"}, "shortest_distances_of_other_pairs_Å": {"Ni–Pu": 3.72, "Ni–Ni": 3.73, "Cs–Cs": 3.8}, "lowest_mixture_of_other_formulas": [{"formula": "CsNiF3", "space_group": "R-3m", "share_of_atoms": 0.463, "formation_energy_eV_per_atom": -2.626, "structure_is_from": "the Materials Project"}, {"formula": "CsPu3F13", "space_group": "Pmc2_1", "share_of_atoms": 0.315, "formation_energy_eV_per_atom": -3.842, "structure_is_by_analogy": true}, {"formula": "NiF2", "space_group": "P4_2/mnm", "share_of_atoms": 0.222, "formation_energy_eV_per_atom": -2.309, "structure_is_from": "the Materials Project"}], "energy_above_that_mixture_meV_per_atom": 39}, "structure": {"cell": {"a": 12.971, "b": 7.463, "c": 7.446, "beta": 124.42}, "sites": [["Cs", "4i", 0.3889, 0, 0.6918], ["Ni", "2a", 0, 0, 0], ["Ni", "4e", 0.25, 0.25, 0], ["Pu", "2c", 0, 0, 0.5], ["F", "4i", 0.0953, 0, 0.3335], ["F", "4i", 0.3074, 0, 0.0396], ["F", "8j", 0.0999, 0.1949, 0.9936], ["F", "8j", 0.1396, 0.21, 0.6659]], "relaxed_in": "r²SCAN+U (U = 2.4 eV on Ni and 1 eV on Pu)", "before_relaxation": {"source": "a calculated one from the Alexandria database", "space_group": "R-3m", "cell": {"a": 7.499, "c": 19.377}, "sites": [["Cs", "6c", 0, 0, 0.3997], ["Ni", "9d", 0.5, 0, 0.5], ["Pu", "3a", 0, 0, 0], ["F", "18h", 0.1307, 0.8693, 0.1783], ["F", "18h", 0.1414, 0.8586, 0.9413]]}}, "notes_on_the_results": {"notes": ["The crystal's relaxation began in space group R-3m with 18 atoms in the primitive cell, and didn't keep that symmetry.", "Through its 6 F, each Ni shares corners with 4 Ni (Ni–F–Ni 143 to 144°) and 2 Pu. Through its 6 F, Pu shares corners with 6 Ni. That count leaves out Cs.", "Occupations of the d and f shells' natural orbitals, out of 1 for each spin, with U = 2.4 eV on Ni and 1 eV on Pu: Ni1, majority 1.00 × 4, 0.99 and minority 1.00 × 3, 0.12, 0.09; Ni2, majority 1.00 × 4, 0.99 and minority 1.00 × 3, 0.12, 0.08; Pu, majority 0.99 × 4, 0.15, 0.13, 0.06 and minority 0.12, 0.10, 0.08, 0.05, 0.03 × 2, 0.01. These 5f orbitals are found without spin–orbit coupling, which would mix them, so the real states are combinations of them.", "The electrons with a U may settle in several states, and this is the lowest that a search found in this cell. The orbitals with a U have less symmetry than the starting structure, and the atoms were free to follow.", "The band gap runs from the top of the valence bands at Γ in the minority spin to the bottom of the conduction bands at the zone-boundary point k = (1, 0, −0.5) in the other. The least direct gap within one spin lies at Γ. Here k is in the reciprocal axes of the conventional cell."]}, "run_times": {"relaxation_and_ground_state": ["The learned potential PET-OMat, first guess at the structure, which DFT may not use (18 atoms): 9 s on 4 vCPUs (AMD EPYC).", "r²SCAN+U single point, 6 runs (18 atoms, spin-polarised): from 38 s (16 k-points, light settings) to 1.8 min (3×3×3 k-mesh) on 4 vCPUs (Intel Xeon), summing to 6.2 min.", "r²SCAN+U single point, 19 runs (spin-polarised): from 21 s (18 atoms, 72 k-points, light settings) to 1.9 min (36 atoms, 64 k-points) on 16 vCPUs (Intel Xeon), summing to 20 min.", "r²SCAN+U search for the lowest filling of the orbitals, 3 runs (18 atoms, 2×2×2 k-mesh, spin-polarised, light settings): 37 s to 16 min each on 4 vCPUs (Intel Xeon), summing to 21 min.", "r²SCAN+U relaxation, 2 runs (18 atoms, 4×4×4 k-mesh, spin-polarised): 2.5 min (9 steps) and 5.8 min (13 steps) on 16 vCPUs (Intel Xeon).", "r²SCAN+U single point with band energies, 3 runs (18 atoms, spin-polarised): from 39 s (48 k-points, bands at 12 k-points) to 2.3 min (128 k-points, bands at 134 k-points) on 16 vCPUs (Intel Xeon), summing to 3.9 min.", "r²SCAN+U+SOC single point with band energies, 2 runs (18 atoms, 48 k-points): 3.2 min (bands at 12 k-points) and 12 min (with a search for the band edges over many further k-points) on 16 vCPUs (Intel Xeon).", "Together these used 15 vCPU-hours."]}}